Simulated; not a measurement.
{"formula": "Cs3Mn2Cl7", "space_group": "I4/mmm", "property": "relaxed structure and formation energy", "method": {"name": "r²SCAN+U+rVV10 (U = 1.7 eV on Mn)", "program": "dft", "known_error": "On oxides and halides with a U in our tests, it missed measured formation enthalpies by 0.03 eV per atom and volumes by 2% on average. Its competing phases and elements may have used any of our builds. Put on one zero, their energies agreed within 0.13 meV per atom in nine of ten, but about one magnetic run in fifty ended in another state."}, "notes": ["A learned potential took the relaxation's first steps, and DFT finished it. No distortion of lower symmetry was looked for, except any that an order of spins or orbitals brings, so the crystal may be unstable against one.", "The hull is built from a list of measured and predicted phases of these elements, in the same method. Most of those were relaxed by a learned potential and then loosely by DFT, which in a few left the potential's cell as it was.", "The energies of the metals with a U, and of O₂, F₂ and Cl₂, each have a shift that is fitted to measured formation enthalpies.", "A label such as Cs1 counts that element's sites, in the structure's order.", "The formation energy is relative to bcc Cs, Mn's fitted energy and Cl₂'s fitted energy.", "Our list of phases has no other structure of this formula, so none was compared.", "Its gap is called direct or indirect in the zone of the magnetic cell, which is twice as large as the crystal's primitive cell and folds its bands.", "In our tests on five chlorides and bromides, the gap in r²SCAN with a U was up to 1.5 eV too narrow.", "r²SCAN+U+rVV10 can choose the wrong magnetic order, or give one to a crystal that really has none."], "structure": {"cell": {"a": 5.101, "c": 26.945}, "sites": [["Cs", "2a", 0, 0, 0], ["Cs", "4e", 0, 0, 0.1829], ["Mn", "4e", 0, 0, 0.4043], ["Cl", "2b", 0, 0, 0.5], ["Cl", "4e", 0, 0, 0.3113], ["Cl", "8g", 0, 0.5, 0.0934]], "relaxed_in": "r²SCAN+U+rVV10 (U = 1.7 eV on Mn)", "before_relaxation": {"source": "a calculated one from the Alexandria database", "space_group": "I4/mmm", "cell": {"a": 5.183, "c": 27.346}, "sites": [["Cs", "2a", 0, 0, 0], ["Cs", "4e", 0, 0, 0.1823], ["Mn", "4e", 0, 0, 0.4049], ["Cl", "2b", 0, 0, 0.5], ["Cl", "4e", 0, 0, 0.3134], ["Cl", "8g", 0, 0.5, 0.0934]]}}, "values": {"formation_energy_eV_per_atom": -2.033, "energy_above_hull_meV_per_atom": 1, "band_gap_eV": 4.7, "gap_is_direct": false, "least_direct_gap_eV": 4.82, "density_g_per_cm3": 3.58, "volume_Å3_per_atom": 29.22, "magnetic_order": "antiferromagnetic", "kind_of_order_is_decided_in_this_method": true, "net_moment_μB_per_formula_unit": 0.0, "dimensions_of_bonding": 3, "is_polar": false, "nearest_neighbours_Å": {"Mn–Cl": 2.51, "Cs–Cl": 3.46}, "neighbours": {"Cs1": "12 Cl (8 at 3.58 and 4 at 3.61 Å) [CsCl₁₂ cuboctahedron]", "Cs2": "9 Cl (1 at 3.46, 4 at 3.51 and 4 at 3.61 Å)", "Mn": "6 Cl (1 at 2.51, 4 at 2.55 and 1 at 2.58 Å) [MnCl₆ octahedron]", "Cl1": "2 Mn at 2.58 Å (180° apart) and 4 Cs at 3.61 Å", "Cl2": "1 Mn at 2.51 Å and 5 Cs (1 at 3.46 and 4 at 3.61 Å)", "Cl3": "2 Mn at 2.55 Å (177° apart) and 4 Cs (2 at 3.51 and 2 at 3.58 Å)"}, "lowest_mixture_of_other_formulas": [{"formula": "Cs2MnCl4", "space_group": "I4/mmm", "share_of_atoms": 0.583, "formation_energy_eV_per_atom": -2.071, "structure_is_from": "the Materials Project"}, {"formula": "CsMnCl3", "space_group": "R-3m", "share_of_atoms": 0.417, "formation_energy_eV_per_atom": -1.982, "structure_is_from": "the Materials Project"}], "energy_above_that_mixture_meV_per_atom": 1}, "notes_on_the_results": {"notes": ["Through its 6 Cl, Mn shares corners with 5 Mn (Mn–Cl–Mn 177 to 180°). That count leaves out Cs.", "The relaxed crystal is itself among the listed phases, one built by analogy with a form of Rb₃Mn₂Cl₇.", "Occupations of the d shells' natural orbitals, out of 1 for each spin, with U = 1.7 eV on Mn: Mn, majority 1.00 × 3, 0.99 × 2 and minority 0.10, 0.09, 0.03 × 3."]}, "run_times": {"relaxation_and_ground_state": ["The learned potential PET-OMat, first guess at the structure, which DFT may not use (12 atoms): 8 s on 4 vCPUs (AMD EPYC).", "r²SCAN+U+rVV10 single point, 7 runs (12 atoms, spin-polarised): from 15 s (25 k-points, light settings) to 32 s (100 k-points) on 4 vCPUs (Intel Xeon), summing to 2.3 min.", "r²SCAN+U+rVV10 single point, 7 runs (24 atoms, spin-polarised): from 4 s (25 k-points, light settings) to 18 s (75 k-points) on 16 vCPUs, summing to 64 s.", "r²SCAN+U+rVV10 relaxation (12 atoms, 25 k-points, spin-polarised, 5 steps): 12 s on 16 vCPUs (Intel Xeon).", "r²SCAN+U+rVV10 single point with band energies, 2 runs (24 atoms, 75 k-points, spin-polarised): 26 s (bands at 30 k-points) and 59 s (bands at 34 k-points) on 16 vCPUs (Intel Xeon).", "Together these used 53 vCPU-minutes."]}}